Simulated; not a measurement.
{"formula": "Y8Pt3Se4S", "space_group": "R-3m", "property": "electric field gradients and quadrupole couplings", "method": {"name": "r²SCAN", "program": "dft", "known_error": "In our tests on 74 crystals, 83 quadrupole couplings of various elements lay typically 10% from the measured ones, and within 25% four times in five, though small ones can be far off."}, "notes": ["The gradients are for atoms at rest. Vzz is the tensor's principal value of largest size. A coupling is the size of eQVzz/h, for the isotope's tabulated quadrupole moment Q (Stone, IAEA, INDC(NDS)-0833, 2021). A site's number counts its element's sites in the structure's order.", "Spin–orbit coupling is left out, which can move the gradients at and beside Pt. In our tests it moved some heavy elements' by next to nothing, and Bi's in Bi₂Se₃ by over half."], "caution": "Some of these results are doubtful; see the notes after them.", "values": {"sites": {"Y1": {"Vzz_1e21_V_per_m2": -1.76, "asymmetry": 0.0}, "Y2": {"Vzz_1e21_V_per_m2": 2.8, "asymmetry": 0.88}, "Pt": {"Vzz_1e21_V_per_m2": null}, "Se1": {"Vzz_1e21_V_per_m2": -0.47, "asymmetry": 0.0}, "Se2": {"Vzz_1e21_V_per_m2": 3.03, "asymmetry": 0.65}, "S": {"Vzz_1e21_V_per_m2": 1.8, "asymmetry": 0.0, "Vzz_axis": "along c", "isotope": "33S", "quadrupole_coupling_size_MHz": 3.01, "highest_NQR_line_MHz": 1.51}}}, "structure": {"cell": {"a": 8.055, "c": 20.695}, "sites": [["Y", "6c", 0, 0, 0.2428], ["Y", "18h", 0.164, 0.836, 0.0887], ["Pt", "9d", 0.5, 0, 0.5], ["Se", "3a", 0, 0, 0], ["Se", "9e", 0.5, 0, 0], ["S", "3b", 0, 0, 0.5]], "relaxed_in": "r²SCAN", "starting_structure": "a calculated one from the Alexandria database"}, "ground_state": {"method": "r²SCAN", "program": "dft", "energy_above_hull_meV_per_atom": 52, "magnetic_order": "none"}, "notes_on_the_results": {"notes": ["In 10²¹ V/m², Vzz comes out as −13.3 (asymmetry 0.55) at Pt. That isn't given as a value, since it's what is left of large parts that cancel, on which our codes have disagreed.", "By Löwdin's projections, S's p orbital along the axis of Vzz holds 1.60 electrons, and the two across it 1.60 each on average. These counts move charge from anions to cations, so they compare only between sites with like neighbours, and to about 0.03 electron. In our tests an imbalance of under 0.2 electron followed the gradient poorly.", "At Y1, Y2, Se1 and Se2, a coarser mesh of k-points may change the gradient by up to a quarter, or by 0.04 × 10²¹ V/m² where it is small.", "Where the asymmetry is near 1, Vzz's sign and axis say little."]}, "run_times": {"this_property": ["r²SCAN single point with electric field gradients, 2 runs (16 atoms): 12 s (6×6×6 k-mesh) and 27 s (8×8×8 k-mesh) on 16 vCPUs (Intel Xeon).", "r²SCAN single point (16 atoms, 700 k-points): 49 s on 16 vCPUs (Intel Xeon).", "Together these used 23 vCPU-minutes."]}}